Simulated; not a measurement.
{"formula": "HfRhIrAl", "space_group": "I-4m2", "property": "Bader charges", "method": {"name": "r²SCAN, with Bader's analysis of the density", "program": "our DFT code", "known_error": "In our tests on over 100 crystals, our DFT code's and VASP's mean charges of an element differed by 0.01 e in the median, and by about 0.3 e at most, in perchlorates, where our DFT code's match a calculation with all the electrons."}, "notes": ["A Bader charge is not an oxidation state: in a salt it's usually smaller, and in an alloy it also counts how the atoms share the space.", "Our own script averages the atoms' charges, and gives any maximum of the density on a bond between two like atoms of a non-metal or metalloid to those atoms.", "Electrons between the atoms, as in an electride, count as an atom's unless the density has a maximum there.", "The values leave out spin–orbit coupling."], "values": {"mean_charges_e": {"Hf": 1.78, "Rh": -1.33, "Ir": -2.25, "Al": 1.79}, "mean_basin_volumes_Å3": {"Hf": 11.7, "Rh": 19.4, "Ir": 24.0, "Al": 6.6}}, "structure": {"cell": {"a": 4.245, "c": 6.854}, "sites": [["Hf", "2a", 0, 0, 0], ["Rh", "2c", 0, 0.5, 0.25], ["Ir", "2d", 0, 0.5, 0.75], ["Al", "2b", 0, 0, 0.5]], "relaxed_in": "r²SCAN", "starting_structure": "a calculated one from the Open Quantum Materials Database"}, "ground_state": {"method": "r²SCAN", "program": "our DFT code", "energy_above_hull_meV_per_atom": 17, "magnetic_order": "none"}, "run_times": {"this_property": ["Our DFT code, r²SCAN single point with Bader charges (4 atoms, 3,456 k-points): 32 s on 4 vCPUs (AMD EPYC)."]}}